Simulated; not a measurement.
{"formula": "C4H5AgN2", "space_group": "P2_1/c", "property": "point defect", "of": {"defect": "H vacancy", "site": ["H", "4e", 0.1595, 0.4795, 0.1054]}, "method": {"name": "r²SCAN+rVV10 supercell at one k-point, searched from several starting structures in PBEsol, corrected for its size, and set against HSE06's band edges", "program": "VASP 6.6.1, with our DFT code for the band edges and the permittivity, and pydefect 0.10.1 for the correction"}, "notes": ["The remaining notes are on the crystal's structure and ground state.", "The gap in r²SCAN+rVV10 is typically 20 to 30% too narrow, by our tests."], "caution": "Some of these results are doubtful; see the notes after them.", "values": {"host_band_gap_eV": 4.58, "stable_charges": [1, 0, -1], "transition_levels": [{"charges": "+1/0", "above_valence_band_eV": 0.52, "below_conduction_band_eV": 4.06}, {"charges": "0/-1", "above_valence_band_eV": 3.27, "below_conduction_band_eV": 1.31}], "formation_energy_with_fermi_level_at_valence_band_top_eV": {"+1": 0.66, "0": 1.18, "-1": 4.45}, "formation_energy_with_fermi_level_in_mid_gap_eV": 1.18, "growth_for_these_energies": {"chemical_potentials_from_elements_at_0_K_eV": {"H": -0.44}, "in_equilibrium_with": ["the phases into which the crystal would decompose, in its place", "elemental C", "solid NH₃ from the Materials Project", "solid C₃H₆N₆"]}, "unpaired_electrons": {"+1": 0, "0": 1, "-1": 0}, "capture_of_a_carrier": {"charge_before": -1, "captures": "hole", "zero_phonon_line_eV": 3.27, "relaxation_energy_eV": 0.33, "mean_phonon_energy_meV": 91, "huang_rhys_factor": null, "classical_barrier_to_nonradiative_capture_eV": 6.59, "emission_peak_if_radiative_eV": 2.94, "emission_width_at_300_K_eV": 0.42}}, "structure": {"cell": {"a": 7.372, "b": 5.81, "c": 12.807, "beta": 121.6}, "sites": [["Ag", "2a", 0, 0, 0], ["Ag", "2b", 0.5, 0, 0], ["C", "4e", 0.1565, 0.0655, 0.2717], ["C", "4e", 0.2646, 0.5464, 0.8818], ["C", "4e", 0.2666, 0.7368, 0.2443], ["C", "4e", 0.308, 0.5442, 0.1842], ["N", "4e", 0.1581, 0.5724, 0.685], ["N", "4e", 0.3353, 0.746, 0.3643], ["H", "4e", 0.0805, 0.2317, 0.2492], ["H", "4e", 0.1595, 0.4795, 0.1054], ["H", "4e", 0.2975, 0.4918, 0.9704], ["H", "4e", 0.3848, 0.0973, 0.7482], ["H", "4e", 0.4125, 0.598, 0.1517]], "relaxed_in": "r²SCAN+rVV10", "starting_structure": "a measured one from the Crystallography Open Database"}, "ground_state": {"method": "r²SCAN+rVV10", "program": "our DFT code", "energy_above_hull_meV_per_atom": 194, "magnetic_order": "none"}, "notes_on_the_results": {"notes": ["Charges from +3 to −1 were calculated, in a supercell of 96 atoms whose images lie 9.4 Å apart. There, at one mean-value k-point, away from Γ, VASP relaxed ten defect structures with PBEsol, and then, with r²SCAN+rVV10, the best at each charge that the defect held. A relaxation stops, often at its first step in the second functional, once it is predicted to gain under 4 meV more in the first or 8 meV in the second, and that gain is counted. One that runs out of steps may have up to 50 meV left. The size correction (after Kumagai and Oba) uses a static permittivity taken as 3.3 to 3.9 by axis. In our DFT code's perturbation theory with r²SCAN a polar vibration is too near zero in frequency to fix the permittivity, and that vibration is taken as real and very soft. Of three sites it is on the one that is lowest at a charge of +1, by 0.00 and 2.11 eV in PBEsol. Its other charges were started only there, and on another site its levels may differ. Of the five sites that H has, only three were calculated.", "Aligned by the mean electrostatic potential, HSE06's valence-band top lies 0.44 eV below r²SCAN+rVV10's, and its conduction-band bottom 0.42 eV above r²SCAN+rVV10's, whose gap is 3.71 eV with the supercell's settings. Unless it is said below, a deep level stays put while those edges move, so its depth changes by that edge's shift.", "At a charge of +1, its nearest C (at first 1.10 Å away) moves about 0.25 Å outwards. At a charge of 0, with one unpaired electron and 46% of the atoms' spin on one C, one H atom nearby moves 1.0 Å, to lie between two empty sites, and then has 1 C at 1.08 Å. At a charge of −1, its nearest C (at first 1.10 Å away) moves about 0.1 Å inwards.", "By these energies the crystal can't form from H₂ and N₂ at 1000 K and 1 bar (−0.71 eV for H and −1.03 eV for N), so, of the growths that its competing phases allow, the one that needs the least of those gases is taken, whether or not it is the best. These energies put the crystal 194 meV per atom above its competing phases of other formulas, so it is taken as level with them, which narrows the chemical potentials' range or fixes them.", "At a charge of −1 the defect can capture a hole from the valence-band top, which frees 3.27 eV. The atoms then move, by 4.7 amu^½ Å in mass-weighted distance, and give 0.33 eV to phonons, so the emission peaks at 2.94 eV. Of that relaxation, 0.05 eV is the correction for the cell's size, mostly for the ions' polarisation beyond it. The motion and its forces are only those within the cell. By the forces that set off that motion, the phonons' mean energy is 91 meV, and so the Huang–Rhys factor is 3.6. That makes the band 0.41 eV wide at half its height in the cold, and 0.42 eV at 300 K. The two states' parabolas cross 6.6 eV up, which is the classical barrier to capture without light. Any error in HSE06's gap passes into these energies. Stiff modes rule the phonons' mean energy, and far softer ones the atoms' motion, so that Huang–Rhys factor can't be trusted. In our tests in GaN, this method's emission peaks were 0.15 to 0.9 eV too low.", "With the Fermi level less than 0.13 eV below the conduction-band bottom its energy is below zero, so it would form until it had pushed the Fermi level back. No growth is in equilibrium with so unstable a crystal. Its own atoms' chemical potentials are on average 0.19 eV higher than those that are used, and one element's may be many times that, which would shift the formation energies, but not the levels.", "Only the nearest neighbours are listed, so longer bonds may be left out. HSE06 often makes so wide a gap too narrow, by a few tenths of an eV or, in the widest, by over 2 eV, so levels may lie further from one edge or both than is given, and one just inside the true gap may be missed. The edges' error also passes into the formation energies of charged states, and of those with a shallow or localised carrier.", "The remaining notes are on the crystal's structure and ground state.", "Its volume ends 7% smaller than in the measured structure from which it began. The calculation leaves out thermal and zero-point expansion."], "on_the_method": {"known_error": "This sort of defect wasn't checked systematically, but donors' levels deeper than 0.1 eV were 0.4 eV from measured ones on average, and anion vacancies' 0.6 eV; formation energies were 0.5 eV off for Schottky and Frenkel pairs, nearly all in halides, and a like calculation of neutral oxygen vacancies was 0.8 eV off."}}, "run_times": {"this_property": ["Our DFT code, r²SCAN single point (48 atoms, 18 k-points): 17 s on 4 vCPUs (AMD EPYC).", "Our DFT code, r²SCAN single point (48 atoms, 90 k-points): 19 s on 16 vCPUs (AMD EPYC).", "Our DFT code, r²SCAN single point with band energies, 2 runs (48 atoms, 18 k-points): 11 s (bands at 26 k-points) and 19 s (bands at 73 k-points) on 16 vCPUs (AMD EPYC).", "Our DFT code, HSE06 single point with band energies (48 atoms, 18 k-points, bands at 3 k-points): 2.9 min on 16 vCPUs (AMD EPYC).", "Our DFT code, r²SCAN single point with band energies (48 atoms, 48 k-points, bands at 4 k-points): 10 s on 16 vCPUs (AMD EPYC).", "Our DFT code, r²SCAN DFPT Γ-point phonons, permittivity and Born charges with their ground state (48 atoms, 18 k-points, further k-points of its own for the field's response): 92 s on 16 vCPUs (AMD EPYC).", "pydefect, finite-size charge corrections, 12 runs: 2 to 3 s each on 4 vCPUs (AMD EPYC), summing to 33 s.", "Its runs, timed or not, include those on the perfect crystal, and any on an element, but not those behind its hull of competing phases."]}}